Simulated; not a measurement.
{"formula": "Ti2CuGa", "space_group": "P4/mmm", "property": "electric field gradients and quadrupole couplings", "method": {"name": "r²SCAN", "program": "dft", "known_error": "In our tests on 74 crystals, none a known magnet or with a U, 83 quadrupole couplings lay typically 10% from the measured ones, but small ones can be far off, and in four salts with nearly degenerate d orbitals Fe's Mössbauer splittings were mostly 1.6 to 3 times too large."}, "notes": ["The gradients are for atoms at rest. Vzz is the tensor's principal value of largest size. A coupling is the size of eQVzz/h, for the isotope's tabulated quadrupole moment Q (Stone, IAEA, INDC(NDS)-0833, 2021).", "The gradients are those of the magnetic state, whose order, uneven filling of the orbitals or slight distortion can give a site a gradient or an asymmetry that the structure's symmetry forbids. Where it makes a site's atoms differ, the largest is given. An NQR line leaves out the hyperfine field of that order, which would split it.", "The remaining notes are on the crystal's structure and ground state.", "r²SCAN can give a metal moments that are too large, or that the real one lacks, and can choose the wrong order."], "caution": "Some of these results are doubtful; see the notes after them.", "structure": {"cell": {"a": 2.792, "c": 7.65}, "sites": [["Ti", "2g", 0, 0, 0.239], ["Cu", "1c", 0.5, 0.5, 0], ["Ga", "1d", 0.5, 0.5, 0.5]], "relaxed_in": "r²SCAN", "starting_structure": "a calculated one from the Alexandria database"}, "values": {"sites": {"Ti": {"Vzz_1e21_V_per_m2": 1.15, "asymmetry": 0.0, "isotope": "49Ti", "quadrupole_coupling_size_MHz": 6.85, "highest_NQR_line_MHz": 1.47}, "Cu": {"Vzz_1e21_V_per_m2": -3.38, "asymmetry": 0.0, "Vzz_axis": "along c", "isotope": "63Cu", "quadrupole_coupling_size_MHz": 18.0, "highest_NQR_line_MHz": 9.0}, "Ga": {"Vzz_1e21_V_per_m2": -8.67, "asymmetry": 0.0, "isotope": "69Ga", "quadrupole_coupling_size_MHz": 35.8, "highest_NQR_line_MHz": 17.9}}}, "ground_state": {"method": "r²SCAN", "program": "dft", "energy_above_hull_meV_per_atom": 62, "magnetic_order": "antiferromagnetic"}, "notes_on_the_results": {"notes": ["By Löwdin's projections, Cu's d orbitals hold 9.64 electrons, and dxy + dx²−y² − (dxz + dyz)/2 − dz² is +0.02, with z along the axis of Vzz. These counts move charge from anions to cations, so they compare only between sites with like neighbours, and to about 0.03 electron. A positive imbalance makes Vzz more positive, but uneven p orbitals, which aren't counted, often outweigh it.", "At Ti and Ga, a coarser mesh of k-points may change the gradient by up to a quarter, or by 0.04 × 10²¹ V/m² where it is small.", "The remaining notes are on the crystal's structure and ground state.", "Another structure of this formula, one from Alexandria in space group P4/mmm too but with its atoms arranged differently, lies 33 meV per atom below the crystal."]}, "run_times": {"this_property": ["r²SCAN single point with electric field gradients, 2 runs (8 atoms, spin-polarised): 29 s (3,528 k-points) and 45 s (1,536 k-points) on 16 vCPUs.", "r²SCAN single point (8 atoms, 1,734 k-points, spin-polarised): 19 s on 16 vCPUs (AMD EPYC).", "Together these used 25 vCPU-minutes."]}}